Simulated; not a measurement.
{"step": "PtCl* + H* → Pt* + HCl*", "face": "PtSi(011)", "about": "Part of a network of reactions for the thermal atomic layer deposition of PtSi on itself. The slab was cut from the crystal at rev-vdW-DF2's lattice (a = 5.657, b = 3.626, c = 5.967 Å), and is 8.2 Å thick, with its lowest 50% of atoms held and Si outermost. In rev-vdW-DF2 it had the lowest surface energy of 37 endings of 9 low-index faces that aren't polar, each in its smallest cell, at chemical potentials midway between those of the film's equilibria with its two neighbouring solids. In rev-vdW-DF2's tests of this slab with Cl, CO and an adatom, a finer k-mesh than the energies' moved an energy of adsorption by up to 0.02 eV (1.4%), and more held layers by 0.11 eV (9.7%), where the percentages are of those energies' mean size.", "method": "Plane-wave PAW DFT in our DFT code. rev-vdW-DF2 made the structures and vibrations, from starts that learned potentials proposed, and r²SCAN+rVV10, optB88-vdW and RPBE are single points on those structures. optB88-vdW is close kin to rev-vdW-DF2, so their agreement shows little, and RPBE has no dispersion, so it binds large fragments too weakly. A star marks what is adsorbed. Each fragment is alone in its cell on a clean face, where a film that grows is crowded and rough. Energies are electronic, with no zero-point energy unless they say so. The slab is Pt48Si48, with its lowest 48 atoms held, in a cell of 1.58 nm² by 25 Å, with a dipole correction. Its k-mesh is 2×2 shifted for structures and 2×2 shifted for energies, which are extrapolated from a Gaussian smearing of 0.2 eV. Each energy had a search for lower electronic states. rev-vdW-DF2's also tested for a magnet, and the other methods have spin only where it found one. Wavenumbers are with the slab held still, so by the reduced mass the stretch of a bond to one of its atoms is too low, by up to about half where that atom is much the lighter. Reactants and products are each at their lowest found, and apart, from runs that aren't among those timed here. Atoms count as bonded within 1.22 times the sum of their covalent radii plus 0.1 Å, and hollows of different stacking aren't told apart.", "search": "The learned potential PET-MAD began 18 scans and 40 guesses with the bonds half made, and refined the lowest. Another learned potential climbed from 32 copies of the lowest tops. DFT tried 1 of the lowest paths, and a lower one may exist. Moves between sites and conformers are taken to be faster than the step. One calculator jumped between all these structures, which is the likely cause of any warning on its trajectory's energy.", "known_errors": ["Against 15 barriers of small molecules on Ru, Rh, Ir and NiAl, derived from measurements (three are those of functionals that match molecular beams, one of them RPBE), the mean absolute error was 0.41 eV (46% of the mean size) in rev-vdW-DF2, 0.50 (55%) in r²SCAN+rVV10, 0.35 (39%) in optB88-vdW and 0.16 (18%) in RPBE. On average rev-vdW-DF2 put the 7 from the gas 0.56 eV (77%) too low, the 5 splittings on the surface 0.29 eV (31%) too low and the 3 recombinations 0.28 eV (22%) too high. In rev-vdW-DF2, 29 differences between them of over 0.2 eV (0.87 on average) were 58% off, and 86% had the right sign. So rev-vdW-DF2 missed our pass mark (0.2 eV and 25%, with differences under 50% off and 85% right in sign). RPBE met it. Trends between faces are barely tested. No measured case had a halogen, a precursor or a large ligand, or was on Mo or a silicide.", "In all 26 whole reactions that were checked against tabulated enthalpies (of metal halides, carbonyls and RuO₄), all four methods put the way from the gaseous precursor to the film too far uphill, by a mean 1.6 to 1.9 eV a molecule (47% to 57% of the mean size). Their spread doesn't show this error, and how it's shared among the steps is unknown.", "A random 162 steps were searched again on PET-MAD alone, about three times as hard and from another seed. In rev-vdW-DF2 its top was over 0.1 eV lower (about 14% of a typical barrier) in 24, and that much higher in 11. Only 10 of the lower ones were converged saddles that lead to the products, and those were at most 0.5 eV lower.", "As a test of the program alone, VASP made r²SCAN+rVV10 single points on the same structures for 1099 steps of smaller fragments without spin. Its barriers differed from our DFT code's by a mean 0.004 eV (0.6% of their mean size), and by at most 0.03."], "outcome": "On the lowest proposed path DFT couldn't converge this step's saddle, so the barrier is only an estimate, which may be too high or too low. The top is no stationary point: DFT relaxed it with its reacting coordinates held where PET-MAD's path was highest, and with springs on any other bond within the adsorbate that was about to part. ", "reaction_energy_eV": {"rev-vdW-DF2": 1.59, "r²SCAN+rVV10": 1.88, "optB88-vdW": 1.57, "RPBE": 1.9, "range": "0.33 eV, 19% of their mean size (0.31 eV without RPBE)", "signs": "agree"}, "in_rev-vdW-DF2": {"apart": {"PtCl*": "Pt to 2 Pt and 2 Si", "H*": "H to 1 Si", "Pt*": "Pt to 4 Pt and 2 Si", "HCl*": "no bond to the slab"}, "at_the_top": {"bonds_to_the_slab_Å": {"Pt1–Si(s)": [2.28, 2.29], "Pt1–Pt(s)": [2.86, 3.09]}, "own_bonds_Å": {"Cl2–H3": 1.31}, "bader_charge_e": -0.92, "bader_charges_e": {"Pt1": -0.85, "Cl2": -0.32, "H3": 0.26}, "work_function_eV": {"clean": 5.07, "with_it": 5.24}, "d_band_centre_of_the_bonded_atoms_when_clean_eV": -3.4, "largest_move_of_a_slab_atom_Å": 0.1, "wavenumbers_cm-1": "25i 9 24 40 109 122 130 260 2567", "structure_Å": "Pt1 0.00 0.00 1.46; Cl2 3.67 -2.71 3.07; H3 4.22 -2.02 2.10; Pt(s) 1.48 -0.50 -1.20; Pt(s) -1.30 0.41 -1.05; Si(s) 0.75 1.60 0.01; Si(s) -0.48 -1.71 0.01"}}, "notes": ["In RPBE the top lies below the reactants or the products, so the barrier is only the rise to the higher of those."], "run_times": ["a search for a fragment's poses with the learned potential PET-MAD (98 atoms): 136 s on 16 vCPUs (Intel Xeon).", "a search for a step's saddles with the learned potential PET-MAD (99 atoms): 1,604 s on 16 vCPUs (Intel Xeon).", "rev-vdW-DF2 search for a saddle and its ends in our DFT code, with the learned potential PET-MAD choosing the steps (99 atoms): 1,116 s on 16 vCPUs (Intel Xeon).", "rev-vdW-DF2 relaxation of a slab in our DFT code (96 atoms): 43 s on 16 vCPUs (AMD EPYC).", "rev-vdW-DF2 single point on a slab in our DFT code, with a search for lower electronic states, 3 runs (96 to 99 atoms): 25 to 375 s each on 16 vCPUs (AMD EPYC).", "r²SCAN+rVV10 single point on a slab in our DFT code, with a search for lower electronic states, 2 runs (96 to 99 atoms): 137 to 148 s each on 16 vCPUs (AMD EPYC).", "optB88-vdW single point on a slab in our DFT code, with a search for lower electronic states, 2 runs (96 to 99 atoms): 42 to 83 s each on 16 vCPUs (AMD EPYC).", "RPBE single point on a slab in our DFT code, with a search for lower electronic states, 2 runs (96 to 99 atoms): 25 to 38 s each on 16 vCPUs (AMD EPYC).", "searches for saddles and their ends with a learned potential, and not DFT (99 atoms): 9 s on one shared H100.", "rev-vdW-DF2 force constants of an adsorbate by finite differences in our DFT code (99 atoms): 324 s on 16 vCPUs (AMD EPYC)."]}